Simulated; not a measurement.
{"formula": "Lu5Pd2In4", "space_group": "Pbam", "property": "relaxed structure and formation energy", "method": {"name": "r²SCAN", "program": "dft", "known_error": "On alloys and other crystals with few anions or none in our tests, it missed measured formation enthalpies by 0.05 eV per atom and volumes by 1.5% on average. Its competing phases and elements may have used any of our builds. Put on one zero, their energies agreed within 0.13 meV per atom in nine of ten, but about one magnetic run in fifty ended in another state."}, "notes": ["A learned potential took the relaxation's first steps, and DFT finished it. No distortion of lower symmetry was looked for, except any that an order of spins or orbitals brings, so the crystal may be unstable against one.", "The hull is built from a list of measured and predicted phases of these elements, in the same method. Most of those were relaxed by a learned potential and then loosely by DFT, which in a few left the potential's cell as it was.", "In our tests the cohesive energies of 22 transition metals missed by 0.4 eV per atom on average, and a compound carries its elements' errors in proportion.", "The states at the Fermi level are averaged over about 0.1 eV.", "A label such as Lu1 counts that element's sites, in the structure's order.", "The formation energy is relative to hcp Lu (ferromagnetic in r²SCAN, unlike the real metal; the moments lower that metal by about 25 meV per Lu atom), fcc Pd (ferromagnetic in r²SCAN, unlike the real metal; the moments lower that metal by about 10 meV per Pd atom) and tetragonal In.", "Our list of phases has no other structure of this formula, so none was compared."], "values": {"formation_energy_eV_per_atom": -0.747, "energy_above_hull_meV_per_atom": 0, "cohesive_energy_eV_per_atom": 4.33, "band_gap_eV": 0.0, "states_at_fermi_level_per_eV_per_atom": 0.5, "unenhanced_sommerfeld_coefficient_mJ_per_K2_per_mol_of_atoms": 1.17, "density_g_per_cm3": 10.21, "volume_Å3_per_atom": 22.87, "magnetic_order": "none", "dimensions_of_bonding": 3, "is_polar": false, "nearest_neighbours_Å": {"Lu–Pd": 2.78, "Pd–In": 2.9, "Lu–In": 3.15}, "neighbours": {"Lu1": "8 In (4 at 3.15 and 4 at 3.26 Å) and 4 Lu (2 at 3.36 and 2 at 3.55 Å) [cuboctahedron]", "Lu2": "2 Pd at 2.78 Å (79° apart), 6 In (2 at 3.15, 2 at 3.22 and 2 at 3.30 Å) and 4 Lu (1 at 3.36, 1 at 3.51 and 2 at 3.55 Å)", "Lu3": "4 Pd (2 at 2.89 and 2 at 2.90 Å), 6 In (4 at 3.27 and 2 at 3.35 Å) and 2 Lu at 3.55 Å", "Pd": "6 Lu (2 at 2.78, 2 at 2.89 and 2 at 2.90 Å) and 3 In (1 at 2.90, 1 at 2.97 and 1 at 3.22 Å)", "In1": "2 Pd at 2.90 and 3.22 Å, 8 Lu at 3.22 to 3.35 Å and 3 In (1 at 3.26 and 2 at 3.55 Å)", "In2": "1 Pd at 2.97 Å, 8 Lu (4 at 3.15, 2 at 3.27 and 2 at 3.30 Å) and 3 In (1 at 3.26 and 2 at 3.55 Å)"}, "shortest_distances_of_other_pairs_Å": {"Pd–Pd": 3.55}, "lowest_mixture_of_other_formulas": [{"formula": "Lu11Pd4In9", "space_group": "Cmmm", "share_of_atoms": 0.935, "formation_energy_eV_per_atom": -0.727, "structure_is_by_analogy": true}, {"formula": "Lu2Pd2In", "space_group": "P4/mbm", "share_of_atoms": 0.065, "formation_energy_eV_per_atom": -0.905, "structure_is_from": "the Materials Project"}], "energy_above_that_mixture_meV_per_atom": -8}, "structure": {"cell": {"a": 7.915, "b": 17.894, "c": 3.553}, "sites": [["Lu", "2a", 0, 0, 0], ["Lu", "4g", 0.1192, 0.4172, 0], ["Lu", "4g", 0.2449, 0.2195, 0], ["Pd", "4h", 0.0299, 0.3044, 0.5], ["In", "4h", 0.0765, 0.8508, 0.5], ["In", "4h", 0.208, 0.5673, 0.5]], "relaxed_in": "r²SCAN", "before_relaxation": {"source": "a calculated one from the Materials Project", "space_group": "Pbam", "cell": {"a": 8.047, "b": 18.021, "c": 3.556}, "sites": [["Lu", "2a", 0, 0, 0], ["Lu", "4g", 0.1109, 0.4172, 0], ["Lu", "4g", 0.2381, 0.2203, 0], ["Pd", "4h", 0.022, 0.3035, 0.5], ["In", "4h", 0.0844, 0.8515, 0.5], ["In", "4h", 0.2142, 0.5683, 0.5]]}}, "notes_on_the_results": {"notes": ["The relaxed crystal is itself among the listed phases, one from the Materials Project, and the Materials Project or the COD lists a sample in its space group.", "No lower state came from starting with parallel spins."]}, "run_times": {"relaxation_and_ground_state": ["r²SCAN single point, 2 runs (22 atoms): 33 s (60 k-points, light settings) and 59 s (20 k-points, spin-polarised) on 4 vCPUs (AMD EPYC).", "r²SCAN single point, 3 runs (22 atoms): from 24 s to 27 s (both of those: 60 k-points, spin-polarised, light settings) on 16 vCPUs (AMD EPYC), summing to 75 s.", "r²SCAN relaxation (22 atoms, 96 k-points, 4 steps): 39 s on 16 vCPUs (AMD EPYC).", "r²SCAN single point with band energies (22 atoms, 96 k-points, bands at 118 k-points): 57 s on 16 vCPUs (AMD EPYC).", "Together these used 52 vCPU-minutes."]}}